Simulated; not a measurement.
{"formula": "Y2PtCu3Al4", "space_group": "P-4m2", "property": "orbital make-up of the electronic states", "method": {"name": "r²SCAN, with Löwdin's projections of the states", "program": "our DFT code", "known_error": "In our tests on 61 crystals, our DFT code and VASP agreed within 0.05 eV on a centre and 1 point on a share nine times in ten, but another choice of orbitals often changes a share by 10 to 60% of itself, and typically moves a centre by 0.1 eV, or by 0.3 for an early metal's d and 0.7 for a metal's p."}, "notes": ["Our DFT code projects the states on free atoms' orbitals, made orthogonal by Löwdin's method, and our own script averages over energy, so counts and shares are approximate.", "A shell's centre is the mean energy of the middle 80% of its filled states, over all its element's atoms, and its marks are the means around their 10% and 90% points. Its count includes its share of the bonds, so a formally empty shell has one too.", "Energies are from the Fermi level, and states are counted down to −12 eV, or −17 for Y 4d and Al 3p. A shell may have gaps between its marks, so its centre is a mean and needn't be a level. Weight in a distant band can pull a mark far out, and the centre too.", "Densities of states are of both spins, and are converged to about 5%, except beside narrow peaks and in dips. Those at the Fermi level are averaged over about 0.1 eV, so beside a steep edge they take in its tail.", "The rest of the states lies in shells that aren't named, such as most elements' outer s, or in no orbital, as between the atoms. Most metals' empty p shells aren't projected on, so their neighbours' counts and shares take in part of that weight.", "The d shell of Y is wide enough to take in part of the neighbours' states, so its weight in the filled states and at the Fermi level can be too high.", "These states are calculated without spin–orbit coupling, which would split Pt 5d."], "values": {"filled_shells": {"Y 4d": {"electrons_per_atom": 2.1, "centre_eV": -2.21, "lower_mark_eV": -6.0, "upper_mark_eV": -0.3}, "Pt 5d": {"electrons_per_atom": 9.1, "centre_eV": -3.93, "lower_mark_eV": -5.4, "upper_mark_eV": -2.2}, "Cu 3d": {"electrons_per_atom": 9.7, "centre_eV": -3.57, "lower_mark_eV": -4.3, "upper_mark_eV": -2.7}, "Al 3p": {"electrons_per_atom": 2.5, "centre_eV": -2.94, "lower_mark_eV": -6.5, "upper_mark_eV": -0.5}}, "states_at_the_fermi_level_per_eV_per_atom": 0.44, "mean_states_per_eV_per_atom_in_ranges_from_the_fermi_level": {"−1.5 to 0 eV": 0.52, "−0.3 to 0 eV": 0.48, "0 to 0.3 eV": 0.47, "0 to 1.5 eV": 0.36}, "shares_at_the_fermi_level_percent": {"Y 4d": 38, "Al 3p": 36, "Pt 5d": 7, "Cu 3d": 7, "the rest": 12}, "states_at_the_fermi_level_per_eV_per_atom_of_its_element": {"Y 4d": 0.83, "Pt 5d": 0.32, "Cu 3d": 0.1, "Al 3p": 0.39}}, "structure": {"cell": {"a": 4.129, "c": 10.178}, "sites": [["Y", "2g", 0, 0.5, 0.2512], ["Pt", "1a", 0, 0, 0], ["Cu", "1b", 0.5, 0.5, 0], ["Cu", "2g", 0, 0.5, 0.6328], ["Al", "1c", 0.5, 0.5, 0.5], ["Al", "1d", 0, 0, 0.5], ["Al", "2g", 0, 0.5, 0.8679]], "relaxed_in": "r²SCAN", "starting_structure": "a calculated one from the Alexandria database"}, "ground_state": {"method": "r²SCAN", "program": "our DFT code", "energy_above_hull_meV_per_atom": 66, "magnetic_order": "none"}, "notes_on_the_results": {"notes": ["Within 1.5 eV of the Fermi level the density of states, per eV and atom and averaged over about 0.1 eV, is highest (0.64) at −0.80 eV. Within 1.5 eV of the Fermi level it is lowest (0.26) at the upper end of that range."]}, "run_times": {"this_property": ["Our DFT code, r²SCAN single point with density of states (10 atoms, 324 k-points, 1,792-point k-mesh for the density of states): 18 s on 16 vCPUs (AMD EPYC)."]}}